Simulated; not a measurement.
{"material": "Co(0001) on Al-ended V₂AlC(0001) (211 MAX structure)", "family": "metal films on ceramics with which they would react", "design": {"metal": "Co(0001)", "substrate": "V2AlC(0001):Al"}, "interface": "Co(0001) on Al-ended V₂AlC(0001) (211 MAX structure)", "metal_structure": "hcp", "model": "A clean film on a clean face, at 0 K. It is strained to a common cell with at least six of its atoms to a layer, and never to a smaller one or a multiple of that, even where the two lattices match, so it usually meets the face at many different sites. The work of adhesion is the work to part them, or twice the metal's surface energy if that is less. The contact angle follows from it by the Young–Dupré equation.", "method": "r²SCAN+rVV10 with PAW at 450 eV, in the DFT code. The learned potential PET-MAD searched for the face's reconstruction and the film's placing, and DFT relaxed the lowest that it found, with the ceramic's lower half held and the film's outer layers rigid. There is no dipole correction. Each material's crystal and surface energy, and an insulator's band edges, were calculated once beforehand, and aren't among this design's timed runs.", "check_against_measurements": {"summary": "This method failed its check. On 45 pairs that would react, changes in the work of adhesion were 1.3 J/m² from those of liquid drops, mostly read at second hand, where 0.45 was allowed and predicting none gives 0.94. Under half of the large changes had the right sign. The drops' works were divided by 0.78, for temperature. A real drop lies on the products of its reaction, while this film lies on the unreacted crystal. The angle was not scored, and the height and any barrier are unchecked.", "properties": {}}, "known_limit": "The work to part is the strained film's, while the metal's surface energy is the unstrained one. The contact angle, the cap on the work of adhesion and any interface energy therefore mix the two, and may be biased where the strain changes the film's area by over 5%, as it does in this cell. The size of that bias wasn't calculated.", "warnings": ["This face's ending names its highest atoms, or an ionic crystal's highest cation, which needn't make up its whole outer plane.", "The pair was screened for reactions by a potential with no spin, which can miss this metal's."], "caution": "Some of these results are doubtful; see the notes after them.", "work_of_adhesion_J_per_m2": 3.95, "work_to_part_J_per_m2": 3.95, "work_to_part_before_sides_relax_J_per_m2": 4.15, "work_to_part_by_PET_MAD_J_per_m2": 4.56, "given_back_as_sides_relax_J_per_m2": {"film": 0.16, "ceramic": 0.04}, "contact_angle_degrees": 57, "metal_surface_energy_J_per_m2": 2.55, "ceramic_surface_energy_mean_of_both_faces_J_per_m2": 2.72, "first_layer_above_highest_ceramic_atom_angstrom": 2.1, "first_layer_to_nearest_ceramic_atom": {"Co–Al": {"least_angstrom": 2.34, "mean_angstrom": 2.44, "film_atoms": 9, "film_atoms_near_the_least": 9, "near_means_within_angstrom": 0.35}, "Co–V": {"least_angstrom": 4.22, "mean_angstrom": 4.38, "film_atoms": 9, "film_atoms_near_the_least": 9, "near_means_within_angstrom": 0.35}, "Co–C": {"least_angstrom": 5.36, "mean_angstrom": 5.49, "film_atoms": 9, "film_atoms_near_the_least": 9, "near_means_within_angstrom": 0.35}}, "in_the_top_angstrom_of_a_cell_of_the_bare_face": "1 Al", "area_angstrom2": 50.3, "film_principal_strains": [0.0306, 0.0306], "angle_as_laid_between_film_shortest_in_plane_bond_and_face_shortest_repeat_degrees": 19.1, "k_mesh": [4, 4, 1], "crystals": ["V₂AlC is indexed in P63/mmc, with a = 2.880 Å, c = 13.098 Å, as DFT relaxed it. It started from the Materials Project's entry mp-1025497, which PET-MAD relaxed first."], "structure_relaxed_by_PET_MAD": {"cell_angstrom": [[-7.2, 2.494, 0.0], [-5.76, -4.988, 0.0], [0.0, 0.0, 29.805]], "elements": ["Al", "Al", "Al", "Al", "Al", "Al", "Al", "V", "V", "V", "V", "V", "V", "V", "C", "C", "C", "C", "C", "C", "C", "V", "V", "V", "V", "V", "V", "V", "Al", "Al", "Al", "Al", "Al", "Al", "Al", "V", "V", "V", "V", "V", "V", "V", "C", "C", "C", "C", "C", "C", "C", "V", "V", "V", "V", "V", "V", "V", "Co", "Co", "Co", "Co", "Co", "Co", "Co", "Co", "Co", "Co", "Co", "Co", "Co", "Co", "Co", "Co", "Co", "Co", "Co", "Co", "Co", "Co", "Co", "Co", "Co", "Co", "Co", "Co", "Co", "Co", "Co", "Co", "Co", "Co", "Co", "Co"], "positions_angstrom": [[-4.464, 0.948, 16.503], [-8.633, -1.728, 16.509], [-7.136, -4.153, 16.472], [-5.612, -1.791, 16.493], [-11.48, -1.66, 16.506], [-2.826, -1.495, 16.497], [-7.318, 0.748, 16.488], [-8.643, -3.329, 14.282], [-7.194, -0.848, 14.293], [-5.747, -3.333, 14.273], [-4.319, -0.82, 14.294], [-10.076, -0.826, 14.287], [-1.441, -0.829, 14.27], [-5.776, 1.661, 14.28], [-10.085, -2.494, 13.167], [-8.637, -0.005, 13.164], [-7.2, -2.5, 13.161], [-5.764, -0.002, 13.164], [-4.317, -2.49, 13.162], [-2.883, 0.0, 13.155], [-0.003, -0.002, 13.147], [-4.324, 0.83, 12.032], [-8.642, -1.666, 12.035], [-7.203, -4.157, 12.025], [-5.759, -1.664, 12.033], [-11.515, -1.665, 12.029], [-2.883, -1.667, 12.031], [-7.201, 0.822, 12.029], [-8.64, -3.325, 9.853], [-7.2, -0.831, 9.853], [-5.76, -3.325, 9.853], [-4.32, -0.831, 9.853], [-10.08, -0.831, 9.853], [-1.44, -0.831, 9.853], [-5.76, 1.663, 9.853], [-4.322, 0.833, 7.694], [-8.642, -1.661, 7.694], [-7.202, -4.155, 7.694], [-5.762, -1.661, 7.694], [-11.522, -1.661, 7.694], [-2.882, -1.661, 7.694], [-7.202, 0.833, 7.694], [-10.082, -2.492, 6.545], [-8.642, 0.002, 6.545], [-7.202, -2.492, 6.545], [-5.762, 0.002, 6.545], [-4.322, -2.492, 6.545], [-2.882, 0.002, 6.545], [-5.762, -4.986, 6.545], [-8.642, -3.323, 5.5], [-7.202, -0.829, 5.5], [-5.762, -3.323, 5.5], [-4.322, -0.829, 5.5], [-10.082, -0.829, 5.5], [-1.442, -0.829, 5.5], [-5.762, 1.665, 5.5], [-16.627, -4.782, 18.499], [-14.537, -3.07, 18.438], [-18.525, -6.304, 18.462], [-14.094, -5.452, 18.487], [-12.073, -3.794, 18.523], [-15.954, -7.24, 18.449], [-18.957, -3.796, 18.667], [-16.9, -2.348, 18.572], [-20.83, -5.515, 18.49], [-16.995, -6.155, 20.39], [-15.106, -4.42, 20.384], [-13.134, -2.739, 20.387], [-14.575, -6.88, 20.397], [-12.712, -5.156, 20.426], [-10.662, -3.596, 20.407], [-19.412, -5.253, 20.422], [-17.458, -3.637, 20.438], [-15.49, -1.935, 20.398], [-16.499, -4.697, 22.302], [-14.579, -3.034, 22.302], [-18.419, -6.359, 22.302], [-14.099, -5.528, 22.302], [-12.179, -3.865, 22.302], [-16.019, -7.191, 22.302], [-18.899, -3.865, 22.302], [-16.979, -2.202, 22.302], [-20.819, -5.528, 22.302], [-16.979, -6.082, 24.305], [-15.059, -4.42, 24.305], [-13.139, -2.757, 24.305], [-14.579, -6.914, 24.305], [-12.659, -5.251, 24.305], [-10.739, -3.588, 24.305], [-19.379, -5.251, 24.305], [-17.459, -3.588, 24.305], [-15.539, -1.925, 24.305]]}, "structure_relaxed_by_DFT": {"cell_angstrom": [[-7.2, 2.494, 0.0], [-5.76, -4.988, 0.0], [0.0, 0.0, 29.805]], "elements": ["Al", "Al", "Al", "Al", "Al", "Al", "Al", "V", "V", "V", "V", "V", "V", "V", "C", "C", "C", "C", "C", "C", "C", "V", "V", "V", "V", "V", "V", "V", "Al", "Al", "Al", "Al", "Al", "Al", "Al", "V", "V", "V", "V", "V", "V", "V", "C", "C", "C", "C", "C", "C", "C", "V", "V", "V", "V", "V", "V", "V", "Co", "Co", "Co", "Co", "Co", "Co", "Co", "Co", "Co", "Co", "Co", "Co", "Co", "Co", "Co", "Co", "Co", "Co", "Co", "Co", "Co", "Co", "Co", "Co", "Co", "Co", "Co", "Co", "Co", "Co", "Co", "Co", "Co", "Co", "Co", "Co"], "positions_angstrom": [[-4.368, 0.955, 16.408], [-8.619, -1.692, 16.413], [-7.145, -4.152, 16.392], [-5.606, -1.743, 16.401], [-11.49, -1.665, 16.418], [-2.812, -1.566, 16.413], [-7.276, 0.748, 16.408], [-8.619, -3.322, 14.245], [-7.18, -0.842, 14.255], [-5.739, -3.333, 14.241], [-4.298, -0.81, 14.255], [-10.068, -0.822, 14.254], [-1.426, -0.822, 14.237], [-5.767, 1.663, 14.252], [-10.072, -2.49, 13.141], [-8.625, -0.002, 13.136], [-7.185, -2.494, 13.128], [-5.749, 0.002, 13.137], [-4.305, -2.484, 13.136], [-2.868, 0.007, 13.124], [0.011, 0.002, 13.118], [-4.314, 0.836, 12.005], [-8.632, -1.66, 12.004], [-7.191, -4.153, 11.998], [-5.748, -1.658, 12.006], [-11.507, -1.658, 12.002], [-2.87, -1.661, 12.002], [-7.189, 0.829, 12.003], [-8.64, -3.325, 9.853], [-7.2, -0.831, 9.853], [-5.76, -3.325, 9.853], [-4.32, -0.831, 9.853], [-10.08, -0.831, 9.853], [-1.44, -0.831, 9.853], [-5.76, 1.663, 9.853], [-4.322, 0.833, 7.694], [-8.642, -1.661, 7.694], [-7.202, -4.155, 7.694], [-5.762, -1.661, 7.694], [-11.522, -1.661, 7.694], [-2.882, -1.661, 7.694], [-7.202, 0.833, 7.694], [-10.082, -2.492, 6.545], [-8.642, 0.002, 6.545], [-7.202, -2.492, 6.545], [-5.762, 0.002, 6.545], [-4.322, -2.492, 6.545], [-2.882, 0.002, 6.545], [-5.762, -4.986, 6.545], [-8.642, -3.323, 5.5], [-7.202, -0.829, 5.5], [-5.762, -3.323, 5.5], [-4.322, -0.829, 5.5], [-10.082, -0.829, 5.5], [-1.442, -0.829, 5.5], [-5.762, 1.665, 5.5], [-16.662, -4.796, 18.521], [-14.565, -3.088, 18.448], [-18.569, -6.26, 18.462], [-14.129, -5.435, 18.509], [-12.062, -3.73, 18.527], [-15.993, -7.208, 18.494], [-19.076, -3.768, 18.635], [-16.956, -2.405, 18.576], [-20.953, -5.553, 18.482], [-17.037, -6.152, 20.439], [-15.169, -4.395, 20.422], [-13.19, -2.745, 20.416], [-14.595, -6.873, 20.437], [-12.734, -5.168, 20.501], [-10.714, -3.617, 20.46], [-19.442, -5.255, 20.457], [-17.543, -3.634, 20.496], [-15.545, -1.924, 20.442], [-16.54, -4.692, 22.472], [-14.62, -3.03, 22.472], [-18.46, -6.355, 22.472], [-14.14, -5.524, 22.472], [-12.22, -3.861, 22.472], [-16.061, -7.186, 22.472], [-18.94, -3.861, 22.472], [-17.02, -2.198, 22.472], [-20.86, -5.524, 22.472], [-17.02, -6.078, 24.476], [-15.1, -4.415, 24.476], [-13.18, -2.752, 24.476], [-14.62, -6.909, 24.476], [-12.7, -5.247, 24.476], [-10.78, -3.584, 24.476], [-19.42, -5.247, 24.476], [-17.5, -3.584, 24.476], [-15.58, -1.921, 24.476]]}, "notes_on_the_results": {"warnings": ["Some of the ceramic's atoms have moments in the joined cell, so its bare slab was relaxed with spin too, from those moments. That lowered it by 0.01 J/m², with moments that ended at up to 0.24 μB. The work to part allows for this, though only roughly, since the two cells' moments needn't be arranged alike. The ceramic's surface energy doesn't.", "By PET-MAD's energies of known phases, these two would react, by 0.26 eV an atom. This is their contact before any new phase has grown."]}, "run_times": ["search of a film's placings with PET-MAD (92 atoms): 46 s on 16 vCPUs (AMD EPYC).", "r²SCAN+rVV10 relaxation of a slab, 6 runs (36 to 92 atoms): 49 to 1,764 s each on 16 vCPUs (AMD EPYC)."]}